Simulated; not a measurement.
{"formula": "Pu5Ga3", "space_group": "I4/mcm", "property": "electric field gradients and quadrupole couplings", "method": {"name": "r²SCAN", "program": "dft", "known_error": "In our tests on 74 crystals, none a known magnet or with a U, 83 quadrupole couplings lay typically 10% from the measured ones, but small ones can be far off, and in four salts with nearly degenerate d orbitals Fe's Mössbauer splittings were mostly 1.6 to 3 times too large."}, "notes": ["The gradients are for atoms at rest. Vzz is the tensor's principal value of largest size. A coupling is the size of eQVzz/h, for the isotope's tabulated quadrupole moment Q (Stone, IAEA, INDC(NDS)-0833, 2021). A site's number counts its element's sites in the structure's order.", "Spin–orbit coupling is left out, which can move the gradients at and beside Pu. In our tests it moved some heavy elements' by next to nothing, and Bi's in Bi₂Se₃ by over half.", "The gradients are those of the magnetic state, whose order, uneven filling of the orbitals or slight distortion can give a site a gradient or an asymmetry that the structure's symmetry forbids. Where it makes a site's atoms differ, the largest is given. An NQR line leaves out the hyperfine field of that order, which would split it.", "The remaining notes are on the crystal's structure and ground state.", "A partly filled 5f shell has several states in r²SCAN, and a calculation can end in one that is up to 0.1 eV per atom above the lowest, with another gap and another ranking of the magnetic orders. In our tests, r²SCAN's volumes for metals with moments on plutonium ran from 6% too small to 10% too large.", "The ground state's moments on plutonium are the spins alone, without the orbital moments that spin–orbit coupling brings. The real moments on plutonium, and their order, may be quite different, and in many such metals they vanish.", "DFT can miss strong correlation in the 5f bands of plutonium, so the real states at the Fermi level may be quite different.", "r²SCAN can give a metal moments that are too large, or that the real one lacks, and can choose the wrong order."], "caution": "Some of these results are doubtful; see the notes after them.", "values": {"sites": {"Pu1": {"Vzz_1e21_V_per_m2": null}, "Pu2": {"Vzz_1e21_V_per_m2": null}, "Ga1": {"Vzz_1e21_V_per_m2": 8.6, "asymmetry": 0.0, "Vzz_axis": "along c (towards a neighbouring Ga)", "isotope": "69Ga", "quadrupole_coupling_size_MHz": 35.6, "highest_NQR_line_MHz": 17.8}, "Ga2": {"Vzz_1e21_V_per_m2": 1.16, "asymmetry": 0.23, "Vzz_axis": "at right angles to c", "isotope": "69Ga", "quadrupole_coupling_size_MHz": 4.79, "highest_NQR_line_MHz": 2.41}}}, "structure": {"cell": {"a": 11.866, "c": 5.426}, "sites": [["Pu", "4b", 0, 0.5, 0.25], ["Pu", "16k", 0.0794, 0.2265, 0], ["Ga", "4a", 0, 0, 0.25], ["Ga", "8h", 0.1629, 0.6629, 0]], "relaxed_in": "r²SCAN", "starting_structure": "a calculated one from the Open Quantum Materials Database"}, "ground_state": {"method": "r²SCAN", "program": "dft", "energy_above_hull_meV_per_atom": 77, "magnetic_order": "ferromagnetic"}, "notes_on_the_results": {"notes": ["In 10²¹ V/m², Vzz comes out as +80.8 (asymmetry 0.00) at Pu1 and −16.4 (asymmetry 0.37) at Pu2. That isn't given as a value, since the f shell may be partly filled, and this calculation can't be relied on for which of its orbitals are filled.", "By Löwdin's projections, Ga1's p orbital along the axis of Vzz holds 0.57 electrons, and the two across it 0.73 each on average; Ga2's p orbital along the axis of Vzz holds 0.64 electrons, and the two across it 0.68 each on average. These counts move charge from anions to cations, so they compare only between sites with like neighbours, and to about 0.03 electron. In our tests an imbalance of under 0.2 electron followed the gradient poorly.", "The remaining notes are on the crystal's structure and ground state.", "The search of magnetic orders also led to another form, with space group I4/mcm and 24.33 Å³ per atom, which is 4 meV per atom lower."]}, "run_times": {"this_property": ["r²SCAN single point with electric field gradients, 2 runs (16 atoms, spin-polarised): 2.4 min (320 k-points) and 4.2 min (648 k-points) on 16 vCPUs (AMD EPYC).", "r²SCAN single point (16 atoms, 320 k-points, spin-polarised): 3.1 min on 16 vCPUs (AMD EPYC).", "Together these used 2.6 vCPU-hours."]}}